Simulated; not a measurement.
{"formula": "Na5NpO6", "space_group": "C2/m", "property": "relaxed structure and formation energy", "method": {"name": "r²SCAN", "program": "dft", "known_error": "On compounds of Pa to Cm in our tests, with or without rVV10, it missed over 50 measured formation enthalpies by 0.07 to 0.08 eV per atom and 147 volumes by 2.2% on average."}, "notes": ["A learned potential took the relaxation's first steps, and DFT finished it. No distortion of lower symmetry was looked for, except any that an order of spins or orbitals brings, so the crystal may be unstable against one.", "The values with spin–orbit coupling rest on a further run, with no atom moved. All the others leave it out. With Pa to Cm we haven't tested the coupling's effect on the formation energy against measurement, and it can differ much between functionals and between programs.", "The hull is built from a list of measured and predicted phases of these elements, in the same method. Most of those were relaxed by a learned potential and then loosely by DFT, which in a few left the potential's cell as it was.", "In our tests the cohesive energies of Th to Cm missed by up to 1 eV per atom.", "A label such as Na1 counts that element's sites, in the structure's order.", "The formation energy is relative to bcc Na, α-Np and O₂ molecules.", "Our list of phases has no other structure of this formula, so none was compared.", "Neptunium has no stable isotope, so this crystal is radioactive.", "Where empty 5f levels set the gap, that in r²SCAN can be far narrower than a hybrid functional's, and we haven't tested it against measurement.", "With spin–orbit coupling a gap in r²SCAN is usually too narrow, so it needn't be nearer the real one than the gap without."], "structure": {"cell": {"a": 5.783, "b": 9.939, "c": 5.712, "beta": 110.32}, "sites": [["Na", "2a", 0, 0, 0], ["Na", "4g", 0, 0.3238, 0], ["Na", "4h", 0, 0.1667, 0.5], ["Np", "2d", 0, 0.5, 0.5], ["O", "4i", 0.2887, 0, 0.712], ["O", "8j", 0.2187, 0.3552, 0.7238]], "relaxed_in": "r²SCAN", "before_relaxation": {"source": "a measured one from the Crystallography Open Database", "space_group": "C2/m", "cell": {"a": 5.829, "b": 9.996, "c": 5.758, "beta": 110.73}, "sites": [["Na", "2a", 0, 0, 0], ["Na", "4g", 0, 0.3304, 0], ["Na", "4h", 0, 0.1644, 0.5], ["Np", "2d", 0, 0.5, 0.5], ["O", "4i", 0.2667, 0, 0.7024], ["O", "8j", 0.2287, 0.3542, 0.716]]}}, "values": {"formation_energy_eV_per_atom": -2.271, "energy_above_hull_meV_per_atom": 0, "cohesive_energy_eV_per_atom": 4.5, "band_gap_eV": 1.47, "gap_is_direct": true, "least_direct_gap_eV": 1.47, "density_g_per_cm3": 4.83, "volume_Å3_per_atom": 12.83, "magnetic_order": "none", "formation_energy_with_spin_orbit_eV_per_atom": -2.306, "band_gap_with_spin_orbit_eV": 1.22, "least_direct_gap_with_spin_orbit_eV": 1.22, "dimensions_of_bonding": 3, "is_polar": false, "nearest_neighbours_Å": {"Np–O": 2.0, "Na–O": 2.33}, "neighbours": {"Na1": "6 O (4 at 2.33 and 2 at 2.72 Å) [NaO₆ octahedron, uneven bonds, angles 76 to 104°]", "Na2": "6 O (2 at 2.36, 2 at 2.42 and 2 at 2.55 Å) [NaO₆ octahedron, angles 73 to 98°]", "Na3": "6 O (4 at 2.37 and 2 at 2.40 Å) [NaO₆ octahedron, angles 74 to 99°]", "Np": "6 O (2 at 2.00 and 4 at 2.04 Å) [NpO₆ octahedron]", "O1": "1 Np at 2.00 Å and 5 Na (2 at 2.37, 2 at 2.42 and 1 at 2.72 Å)", "O2": "1 Np at 2.04 Å and 5 Na at 2.33 to 2.55 Å"}, "shortest_distances_of_other_pairs_Å": {"Na–Na": 3.22, "Na–Np": 3.28}, "lowest_mixture_of_other_formulas": [{"formula": "Na4NpO5", "space_group": "I4/m", "share_of_atoms": 0.833, "formation_energy_eV_per_atom": -2.438, "structure_is_from": "the Materials Project"}, {"formula": "Na2O2", "space_group": "P-62m", "share_of_atoms": 0.167, "formation_energy_eV_per_atom": -1.196, "structure_is_from": "the Materials Project"}], "energy_above_that_mixture_meV_per_atom": -40}, "measured": ["Measured at 298 K: a = 5.829 Å, b = 9.996 Å, c = 5.758 Å and β = 110.73° (Smith et al., Inorganic Chemistry, 2015; COD 4343241). The relaxed volume is 1.9% smaller. In the measured cell, the relaxed fractional coordinates put every atom within 0.12 Å of its measured place.", "Measured: volume 13.07 Å³/atom (298 K, diffraction)."], "notes_on_the_results": {"notes": ["Through their 6 O, Na1 and Na2 each share edges with 10 Na and 2 Np, and corners with 4 Na (Na–O–Na 163 to 166°) and 2 Np. Through its 6 O, Na3 shares edges with 9 Na and 3 Np, and corners with 6 Na (Na–O–Na 163 to 166°). Through its 6 O, Np shares edges with 12 Na, and corners with 6 Na.", "The relaxed crystal is itself among the listed phases, one from the Materials Project, and the Materials Project or the COD lists a sample in its space group.", "No moments survive from a start with parallel spins.", "The band gap is direct, at a point near k = (0.38, 0.02, −0.46). The conduction bands are as low at the zone-boundary point k = (0, 1, 0.5), to within 0.01 eV. Here k is in the reciprocal axes of the conventional cell."]}, "run_times": {"relaxation_and_ground_state": ["r²SCAN single point, 3 runs (12 atoms): from 6 s (36 k-points) to 28 s (4×4×4 k-mesh, spin-polarised) on 4 vCPUs (AMD EPYC), summing to 56 s.", "r²SCAN single point (12 atoms, 4×4×4 k-mesh, spin-polarised): 24 s on 16 vCPUs (AMD EPYC).", "r²SCAN relaxation (12 atoms, 4×4×4 k-mesh, 7 steps): 23 s on 4 vCPUs (AMD EPYC).", "r²SCAN single point with band energies (12 atoms, 4×4×4 k-mesh, bands at 148 k-points): 8 s on 16 vCPUs (AMD EPYC).", "r²SCAN single point with band energies, 2 runs (12 atoms, 4×4×4 k-mesh): 11 s (bands at 54 k-points) and 15 s (bands at 69 k-points) on 4 vCPUs (AMD EPYC).", "r²SCAN+SOC single point with band energies, 2 runs (12 atoms, 36 k-points): 13 s (bands at 13 k-points) and 1.9 min (with a search for the band edges over many further k-points) on 16 vCPUs (AMD EPYC).", "Together these used 49 vCPU-minutes."]}}